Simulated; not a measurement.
{"property": "capture of carriers at a defect's level", "host": "β-Si₃N₄", "formula": "Si3N4", "space_group": "P6_3/m", "defect": "an interstitial C", "symbol": "C_i", "level": "(+3/+2)", "series": ["Capture at the levels of C_i in β-Si₃N₄", "Capture at the (+3/+2) level of C_i in β-Si₃N₄, alone and with a neighbouring defect", "Capture at the (+3/+2) level of interstitials in β-Si₃N₄", "Capture at the (+3/+2) level of interstitial C, in several hosts"], "method": "Every value is calculated by DFT, and not measured, in our plane-wave PAW DFT code. Each is under its method's name: the screened hybrid HSE06; DD-r²SCAN, which is r²SCAN with a share of 1/ε∞ = 0.248 of unscreened exact exchange; the middle-range hybrid HISS; or plain r²SCAN, whose gap is too narrow. The cell has 168 sites, on r²SCAN's lattice, with one mean-value k-point and smooth cutoffs centred on 480 eV (HSE06 and HISS) and 510 eV (DD-r²SCAN and r²SCAN). Each charge's start came from a search of many sites, shapes and spins in r²SCAN and HSE06. HSE06 relaxed those starts. To find two states that a downhill path joins, one charge's structure is then given the other charge and relaxed. Each method relaxed both states at those spins, and followed each along the line through the minima, with closed shells kept unpolarised. Lower electronic states were searched for at both minima's structures, and not at the other points. The points take a looser SCF tolerance than the default, which moved a test's energy by under 0.2 meV. Where the carrier leaves its orbital on the defect, the difference of the two curves is extended as a straight line. Levels have Kumagai and Oba's correction (Phys. Rev. B 89, 195205), and count from that method's own band edges. The ions beyond the cell are added, as a second vibration that a point charge displaces, to the relaxation energies, Huang–Rhys factors, light, barriers and cross-sections. Cross-sections follow Alkauskas, Yan and Van de Walle (Phys. Rev. B 90, 075202), on each method's anharmonic curves. All take HSE06's electron–phonon coupling with the bands within 26 meV of the edge, uncorrected for the cell's charge, and a point charge's Sommerfeld factor at HSE06's harmonic mean mass. That analysis is by our own code. There is no spin–orbit coupling, dispersion term, vibrational entropy or narrowing of the gap by vibrations.", "lab_check": {"result": "This kind missed most of the marks that were set before it was compared with measurements. Only its levels passed. The figures are HSE06's, mostly for Si, Ge and GaN, and no gate oxide or silicon nitride was checked.", "levels": "Passed in HSE06 and DD-r²SCAN, and missed in the other two. 55 of 57 were found, and missed by 0.13 eV on average (10% of the gap), and by up to 0.67. DD-r²SCAN's missed by 0.13, HISS's by 0.18 and r²SCAN's by 0.28. Differences within a host missed by 0.14 eV, which is 90% of their mean size, though those over 0.2 eV had the right sign in 93% of pairs. The only three in oxides (Ga₂O₃ and ZnO) were all about 0.4 eV too shallow (34 to 71% of their depth). HSE06's gaps of GaN and AlN are 8% too narrow, and the other hybrids' 5 to 16% too wide. Oxides' gaps may be further off.", "relaxation_energies": "Missed. 20 were too large by 0.17 eV on average (53% of the measured mean), as an offset and not a factor, and the other hybrids' were larger still. In GaN about 0.07 eV of that comes from how the measured ones are defined. Changes within a host were good to 28%, and those over 0.1 eV had the right sign in 96% of pairs. Ten phonon energies were 37% too low, largely as they leave out the ions beyond the cell.", "light": "Missed. All 16 energies were too low, by 0.45 eV on average (17%; DD-r²SCAN's missed by 12% and HISS's by 11%) and by up to 1.3 in ZnO, though changes over 0.2 eV within a host all had the right sign. Ten widths in GaN were within 11% on average, but their order was unreliable.", "cross_sections": "Missed badly. 30 of 44 got a value. The 16 that release under three times their relaxation energy were off by a median factor of 10, and by up to 10⁵. The other 14 were off by a median factor of about 6,000, and by up to 10¹⁰ or more, nearly all too low, as were all 7 at attractive centres.", "barriers": "Missed. The cross-sections' own had a value for only 11, which missed by 0.02 eV on average, or as much as their size. Of the 16 classical barriers on the curves, 8 were under 0.1 eV, and the rest were 0.12 to 2.3 eV. So a high barrier or a small cross-section here doesn't show that the real capture is slow."}, "known_error": "A random sample, of 69 levels of 25 defects, was repeated in HSE06 in a cell about twice as large, at one k-point. In gaps over 2 eV the levels moved by 0.3% of the gap on average, the relaxation energies by 1.5% of their mean and the barriers by 5% of theirs. In narrower gaps those were 1.3%, 7% and 27%, the last mostly in a few cases. Cross-sections typically moved under twofold, but at worst by over 10⁵ (in Ge). By the later, fuller set of those repeats, about one in nine distances between the minima, and one in seven Huang–Rhys factors, moved by 10% or more. Searching 26 crossings in all coordinates changed their barriers by about 20% of their mean, and lowered 5 by over 0.1 eV. In a small cell, VASP's HSE06 repeated 172 sums of the two relaxation energies to 0.3% of their mean in the wider gaps, and to 0.5% in the narrower. In one more it ended in another electronic state, and was 55% higher. A barrier that rests on an extended curve is rough. Searching 47 defects again, with three times the random moves, found a state that was over 0.1 eV lower at 5 of their 154 stable charges (3%), all in oxides.", "definitions": "Q is the mass-weighted distance along the straight line from the higher charge's minimum (x = 0) to the lower's (x = 1). A charge's relaxation energy is its energy at the other's structure above its own minimum. Its phonon energy is from the cell's curvature along Q about that minimum, and its Huang–Rhys factor counts the phonons in its relaxation. A barrier on the curves is the least classical energy at which the two states meet, with the carrier at its band's edge. Tunnelling or a crossing off the line can make a real activation energy far lower, and a repulsive centre's field adds to it. Marcus's is (released − λ)²/4λ, for the mean relaxation energy λ, where the two are within twofold. A capture is inverted if it releases more than the final charge's relaxation energy. Light's energies are vertical ones, between the level and that band's edge. They're given where they lie in the gap and both charges keep the carrier on the defect, and don't show that it glows. A width is at half height, for a Gaussian. It takes one vibration along the line for all those in the cell, and so is narrower than they would give wherever soft and stiff ones both take part. A cross-section is for direct capture by many phonons alone, into one final structure, and is the coefficient over √(3kT/m), with the density-of-states mass. It leaves out capture through excited or hydrogen-like states, other vibrations, Auger capture and light, so a real one can be far larger. The carrier is taken to be in its band, though many oxides trap holes by themselves. A host's atom between the sites, with an empty site beside it, has sometimes just swung aside by about 1 Å, with its bonds whole. A small v is a vacancy.", "notes_with_values_in_HSE06_unless_they_name_another_method": ["Some of these results are doubtful; see the notes after them."], "band_gap_eV": {"HSE06": 5.77, "DD-r²SCAN": 6.95, "HISS": 6.62, "r²SCAN": 4.99}, "level_above_valence_band_eV": {"HSE06": 0.57, "DD-r²SCAN": 1.19, "HISS": 1.11, "r²SCAN": 0.01}, "distance_between_the_minima_u½Å": {"HSE06": 1.55, "DD-r²SCAN": 1.56, "HISS": 1.55, "r²SCAN": 1.56}, "longest_move_of_an_atom_Å": {"HSE06": 0.21, "DD-r²SCAN": 0.22, "HISS": 0.22, "r²SCAN": 0.22}, "part_of_each_relaxation_energy_from_ions_beyond_the_cell_eV": 0.21, "states": [{"charge": 3, "net_spin_μB": 1, "structure_in_HSE06": "One C lies between the sites, with 3 N at 1.41 to 1.43 Å and 2 Si at 2.18 Å. Of the host's other atoms, these have drawn together: N–Si from 3.11 to 1.95 Å. Of the host's other atoms, these have drawn apart: N–Si from 1.73 to 3.03 Å.", "relaxation_is_a_rough_one_from_an_extended_curve_in": "r²SCAN", "relaxation_energy_eV": {"HSE06": 1.57, "DD-r²SCAN": 1.7, "HISS": 1.74, "r²SCAN": 1.51}, "phonon_energy_meV": {"HSE06": 66, "DD-r²SCAN": 68, "HISS": 69, "r²SCAN": 65}, "Huang_Rhys_factor": {"HSE06": 22.0, "DD-r²SCAN": 23.0, "HISS": 24.0, "r²SCAN": 22.0}}, {"charge": 2, "net_spin_μB": 0, "structure_in_HSE06": "One C lies between the sites, with 3 N at 1.49 to 1.50 Å and 4 Si at 2.08 to 2.24 Å. Of the host's other atoms, these have drawn together: N–Si from 3.11 to 1.98 Å. Of the host's other atoms, these have drawn apart: N–Si from 1.73 to 2.97 Å.", "relaxation_energy_eV": {"HSE06": 1.59, "DD-r²SCAN": 1.68, "HISS": 1.7, "r²SCAN": 1.58}, "phonon_energy_meV": {"HSE06": 78, "DD-r²SCAN": 80, "HISS": 81, "r²SCAN": 77}, "Huang_Rhys_factor": {"HSE06": 19.0, "DD-r²SCAN": 20.0, "HISS": 20.0, "r²SCAN": 19.0}}], "electron_capture": {"reaction": "C_i(+3) + e⁻ → C_i(+2)", "centre": "attractive", "energy_released_eV": {"HSE06": 5.19, "DD-r²SCAN": 5.76, "HISS": 5.52, "r²SCAN": 4.98}, "barrier_rests_on_an_extended_curve_in": "HSE06, DD-r²SCAN, HISS and r²SCAN", "barrier_on_the_curves_eV": {"HSE06": "over 2.5", "DD-r²SCAN": "over 2.5", "HISS": "over 2.5", "r²SCAN": "over 2.5"}, "Marcus's_barrier_eV": {"HSE06": 2.07, "DD-r²SCAN": 2.45, "HISS": 2.1, "r²SCAN": 1.91}, "emitted_light_eV": {"HSE06": 3.6, "DD-r²SCAN": 4.08, "HISS": 3.82, "r²SCAN": 3.4}, "its_width_at_0_K_eV": {"HSE06": 0.75, "DD-r²SCAN": 0.77, "HISS": 0.77, "r²SCAN": 0.74}, "doubts_on_the_cross_section": "In HSE06 the capture releases over three times its relaxation energy, where one vibration gives far too little, and other routes usually take over. An attractive centre often captures much faster through its hydrogen-like states.", "direct_multiphonon_cross_section_at_300_K_cm²": {"HSE06": "under 1e-24", "DD-r²SCAN": "under 1e-24", "HISS": "under 1e-24", "r²SCAN": "under 1e-24"}, "in_HSE06": {"coupling_eV_per_u½Å": 0.014, "coupling_taken_at": "C_i(+2)", "Sommerfeld_factor_at_300_K": 43.0}}, "hole_capture": {"reaction": "C_i(+2) + h⁺ → C_i(+3)", "centre": "repulsive", "energy_released_eV": {"HSE06": 0.57, "DD-r²SCAN": 1.19, "HISS": 1.11, "r²SCAN": 0.01}, "barrier_on_the_curves_eV": {"DD-r²SCAN": 0.04, "HISS": 0.06}, "Marcus's_barrier_eV": {"HSE06": 0.16, "DD-r²SCAN": 0.04, "HISS": 0.05, "r²SCAN": 0.38}, "absorbed_light_that_frees_the_carrier_eV": {"HSE06": 2.16, "DD-r²SCAN": 2.87, "HISS": 2.8, "r²SCAN": 1.59}, "doubts_on_the_cross_section": "A point charge overstates the repulsion of so heavy or weakly screened a carrier.", "direct_multiphonon_cross_section_at_300_K_cm²": {"HSE06": "under 1e-24", "DD-r²SCAN": 5.7e-24, "HISS": 3.2e-24, "r²SCAN": "under 1e-24"}, "in_HSE06": {"coupling_eV_per_u½Å": 0.0048, "coupling_taken_at": "C_i(+3)", "Sommerfeld_factor_at_300_K": 2.1e-07}}, "agreement_between_methods": {"the_level_lies": {"in the gap's lower half": "HSE06, DD-r²SCAN, HISS and r²SCAN"}, "the_lower_barrier_on_the_curves_is": {"the hole's": "HSE06, DD-r²SCAN, HISS and r²SCAN"}, "the_electron's_capture_is": {"inverted": "HSE06, DD-r²SCAN, HISS and r²SCAN"}, "the_hole's_capture_is": {"not inverted": "HSE06, DD-r²SCAN, HISS and r²SCAN"}, "range_of_λ_among_the_hybrids_as_percent_of_its_mean": 8}, "atoms_in_HSE06": {"orbital_that_takes_the_carrier": "By Löwdin's projections at x = 0.5 and one k-point, which can make like atoms differ, it has 48% on C1 (mostly p), 12% on N1 (mostly p), 6% on N2 (mostly p) and 6% on N3 (mostly p), and 1% on the half of the atoms that is furthest from the defect.", "bonds_and_near_distances_that_change_most_Å_from_+3_to_+2": ["Si4–C1 2.347 → 2.081", "Si3–C1 2.346 → 2.084", "N1–C1 1.410 → 1.491", "N3–C1 1.431 → 1.504", "N2–C1 1.431 → 1.503", "Si2–C1 2.182 → 2.243"], "columns": "atom | place at x = 0, in Å from the defect's middle | move to x = 1, in Å | moments at x = 0 and 1, in μB | Bader charges likewise", "nearest_atoms": ["C1 | 0.00 0.00 0.00 | -0.02 -0.21 0.00 | 0.41 0.00 | 0.88 0.28", "N1 | 1.36 0.37 0.00 | 0.02 -0.06 0.00 | 0.14 0.00 | -1.85 -1.91", "N2 | -0.57 0.19 -1.30 | -0.01 0.04 -0.02 | 0.07 0.00 | -1.94 -1.99", "N3 | -0.57 0.19 1.30 | -0.01 0.04 0.02 | 0.07 0.00 | -1.94 -1.99", "Si1 | 1.10 1.01 1.59 | -0.03 -0.02 -0.05 | 0.02 0.00 | 3.17 3.18", "Si2 | 1.10 1.01 -1.59 | -0.03 -0.01 0.04 | 0.02 0.00 | 3.17 3.18", "Si3 | -0.79 -1.66 1.46 | 0.04 0.05 -0.10 | 0.05 0.00 | 3.17 3.18", "Si4 | -0.79 -1.66 -1.46 | 0.04 0.05 0.10 | 0.05 0.00 | 3.17 3.18", "N4 | -1.62 -2.06 0.00 | -0.07 -0.04 0.00 | 0.02 0.00 | -2.38 -2.39"]}, "curves_in_HSE06": {"columns": "x | Q in u½Å | the cell's energy in eV above its own minimum, of C_i(+3) | of C_i(+2). Brackets mark a point that the curve leaves out, as one charge's electrons are changing their state there or before it, and a dash one that wasn't obtained.", "points": ["-1.61 | -2.50 | 2.619 | (6.015)", "-1.15 | -1.78 | 1.381 | 4.503", "-0.72 | -1.11 | 0.572 | 3.255", "-0.33 | -0.50 | 0.126 | 2.197", "0.00 | 0.00 | 0.000 | 1.383", "0.25 | 0.39 | 0.081 | 0.834", "0.50 | 0.77 | 0.334 | 0.394", "0.75 | 1.16 | 0.766 | 0.104", "1.00 | 1.55 | 1.364 | 0.000", "1.29 | 2.00 | (1.745) | 0.158", "1.57 | 2.43 | – | 0.614", "1.85 | 2.86 | – | 1.412", "2.13 | 3.30 | – | 2.613"]}, "host_crystal": {"primitive_cell_Å": ["0.0000 0.0000 -2.9061", "3.8027 -6.5865 0.0000", "-7.6055 0.0000 0.0000"], "supercell_matrix": [[0, 2, 1], [0, 1, -1], [-4, -1, 0]], "nearest_image_Å": 13.2, "means_over_directions_in_r²SCAN": {"optical_permittivity": 4.02, "static_permittivity": 7.75, "mean_longitudinal_optical_phonon_meV": 130}, "masses_of_one_band_and_valley_in_HSE06": {"electron": {"density_of_states": 0.71, "harmonic_mean": 0.47}, "hole": {"density_of_states": 1.0, "harmonic_mean": 0.96}}}, "notes_on_the_results": {"notes_with_values_in_HSE06_unless_they_name_another_method": ["This C_i(+2) lies 0.02 eV above the lowest that was found at that charge. The level between the two charges' lowest states is at 0.55 eV from the valence band's edge."]}, "run_times": ["HSE06 relaxation and search for lower electronic states in our DFT code, 3 runs (169 atoms): 17 to 19 s each on one H200.", "HSE06 in our DFT code: both charges' relaxations, the points of both curves, and the searches for lower electronic states (169 atoms): 108 s on one H200.", "HSE06 relaxation of the perfect supercell, and band edges in the primitive cell, in our DFT code (168 atoms): 27 s on one H200.", "HSE06 electron–phonon couplings with the band edges in our DFT code (169 atoms): 84 s on one H200.", "DD-r²SCAN in our DFT code: both charges' relaxations, the points of both curves, and the searches for lower electronic states (169 atoms): 138 s on one H200.", "DD-r²SCAN relaxation of the perfect supercell, and band edges in the primitive cell, in our DFT code (168 atoms): 17 s on one H200.", "HISS in our DFT code: both charges' relaxations, the points of both curves, and the searches for lower electronic states (169 atoms): 143 s on one H200.", "HISS relaxation of the perfect supercell, and band edges in the primitive cell, in our DFT code (168 atoms): 37 s on one H200.", "r²SCAN in our DFT code: both charges' relaxations, the points of both curves, and the searches for lower electronic states (169 atoms): 507 s on 32 vCPUs (AMD EPYC).", "r²SCAN relaxation of the perfect supercell, and band edges in the primitive cell, in our DFT code (168 atoms): 12 s on 32 vCPUs (AMD EPYC)."]}